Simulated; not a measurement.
{"formula": "Hf2Ni2Bi", "space_group": "P4/mbm", "property": "Bader charges", "method": {"name": "r²SCAN, with Bader's analysis of the density", "program": "our DFT code", "known_error": "In our tests on over 100 crystals, our DFT code's and VASP's mean charges of an element differed by 0.01 e in the median, and by about 0.3 e at most, in perchlorates, where our DFT code's match a calculation with all the electrons."}, "notes": ["A Bader charge is not an oxidation state: in a salt it's usually smaller, and in an alloy it also counts how the atoms share the space.", "Our own script averages the atoms' charges, and gives any maximum of the density on a bond between two like atoms of a non-metal or metalloid to those atoms.", "Electrons between the atoms, as in an electride, count as an atom's unless the density has a maximum there.", "The values leave out spin–orbit coupling."], "structure": {"cell": {"a": 6.906, "c": 3.662}, "sites": [["Hf", "4g", 0.1617, 0.6617, 0], ["Ni", "4h", 0.3765, 0.8765, 0.5], ["Bi", "2b", 0, 0, 0.5]], "relaxed_in": "r²SCAN", "starting_structure": "a calculated one from the Alexandria database"}, "values": {"mean_charges_e": {"Hf": 1.52, "Ni": -1.17, "Bi": -0.71}, "mean_basin_volumes_Å3": {"Hf": 14.6, "Ni": 16.4, "Bi": 25.5}}, "ground_state": {"method": "r²SCAN", "program": "our DFT code", "energy_above_hull_meV_per_atom": 67, "magnetic_order": "none"}, "run_times": {"this_property": ["Our DFT code, r²SCAN single point with Bader charges (10 atoms, 504 k-points): 74 s on 4 vCPUs (Intel Xeon)."]}}